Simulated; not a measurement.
{"title": "Next cycle's ligand exchange, on α-cristobalite SiO₂(101) with 4.9 single silanols per nm²: first GaMe₃ binds at O–H and loses Me as CH₄; then H₂O replaces the grafted group's Me with OH, releasing CH₄ (twice); and in this step Ti(OMe)₄ monomer binds at the grafted group's O–H and loses OMe as MeOH", "sort": "next cycle's ligand exchange", "process": "Steps of this sort occur in a precursor's half-cycle of atomic layer deposition. These molecules and this surface are one of many combinations that were calculated for comparison, and need not be a working process.", "equation": "Ga–O–H* + Ti(OMe)₄ → Ga–O–Ti(OMe)₃* + MeOH", "notation": "A star marks what is bound to the surface. The atoms before a grafted atom count the surface's hydrogens that its ligands have taken, and it may be bonded to more. Me is methyl and OMe is methoxo. Ti(OMe)₄ arrives as a monomer. Such compounds can form dimers or chains, and the energies leave out what it takes to part those.", "surface": "α-cristobalite SiO₂(101) with 4.9 single silanols per nm², carrying the product of O–H* + GaMe₃ → O–GaMe₂* + CH₄, and then of O–GaMe₂* + H₂O → O–GaMe(OH)* + CH₄, and then of O–GaMe(OH)* + H₂O → O–Ga(OH)₂* + CH₄. As first prepared, its Ga atom was bonded to one O and one OH of the face's own", "molecules": ["GaMe₃, trimethylgallium (TMGa)", "H₂O, water", "Ti(OMe)₄, tetramethoxotitanium", "MeOH, methanol"], "series": [{"series": "on α-cristobalite SiO₂(101) with 4.9 single silanols per nm²: first GaMe₃ binds at O–H and loses Me as CH₄; then H₂O replaces the grafted group's Me with OH, releasing CH₄ (twice); and in this step TiL₄ binds at the grafted group's O–H and loses L as HL", "what_changes": "the ligand L", "here": "OMe (monomer)"}, {"series": "on α-cristobalite SiO₂(101) with 4.9 single silanols per nm², at a grafted M–OH: Ti(OMe)₄ monomer binds at O–H and loses OMe as MeOH", "what_changes": "the hydroxide or amide that is grafted beneath", "here": "Ga(OH)₂"}], "method": {"slab": "The slab was cut from the bulk crystal, with two sheets of tetrahedra. Its lowest layers are held at the bulk's places, and their cut bonds are capped with H. Its top was annealed with the learned potential PET-MAD-S 1.6, and r²SCAN+rVV10 then chose among several forms. The cell has r²SCAN+rVV10's own lattice constants. For this record DFT relaxed all but the 40 held atoms of the slab's 116 (GaSi₃₂H₁₇O₆₆), in a periodic cell of 12.86 by 12.86 Å at 99° (1.63 nm²) that is 27.5 Å high. Any DFT that went into making the slab beforehand, as for its lattice constants, was done in our DFT code, another plane-wave PAW code.", "dft": "Plane-wave PAW DFT in VASP 6.6.1, with a cutoff of 500 eV, the Γ point alone, Gaussian smearing of 0.01 eV and a dipole correction. Each gas is one molecule in a box, at the same cutoff. The PAW datasets are VASP's C_GW_new, Ga_d, H_GW, O_GW_new, Si and Ti_sv_GW, whose projectors are applied in real space on slabs. Structures were converged on r²SCAN+rVV10's own forces, to 0.03 eV/Å unless a doubt says otherwise, by our optimiser, in which a learned potential only chooses the next point. Each energy is then a single point from a fresh start, with its total moment held at a whole number. Where a closed shell on a slab had orbitals that polarise easily, or a narrow gap, a start with opposed moments was tried too, and a triplet if that won, if the gap was narrow or, in r²SCAN+rVV10, if one atom had filled and empty levels close together. A molecule with a small gap was tried at other total moments. Other methods began from r²SCAN+rVV10's moments, and on a slab kept an open shell's total. The lowest state is given, and that search can miss a lower one. The values in HSE06-D3(BJ), rev-vdW-DF2 and RPBE are such single points on r²SCAN+rVV10's structures, and not those methods' own minima or saddles. RPBE has no dispersion term, so can put a state that dispersion binds, as it does a large adsorbed molecule, far too high. Short launches in RPBE start each run, seed its spins, and print the charges of r²SCAN+rVV10's orbitals, which they then hold still. Their energies and forces, of which VASP can warn, aren't used.", "search": "Paths were searched with the potential PET-MAD (PET-MAD-S 1.6, learned from r²SCAN without spin), with D3(BJ) added. From 6 choices of reacting atoms it relaxed 224 poses with the bonds half made, tried to climb from 32 of them to saddles, and drove the bonds from 20 other starts, and found 32 paths, repeats included. The choices were of these sorts: at an OH bonded to one Ga, with that group's own hydrogen; at an OH bonded to one Ga, with the proton of a neighbour, an OH bonded to one Ga. A second learned potential made 192 further searches for saddles and relaxed 200 poses of the adsorbed gas. The path that is given began as the second potential's proposal. 6 of the lowest paths were then tried in DFT. The record gives one that runs downhill from the gas if there is one, and otherwise the lowest, preferring those without side reactions. Each saddle has a negative curvature in DFT, and was followed down on both sides. A lower path, or another reaction altogether, may exist. Any barrier between the gas and the path's start wasn't searched for in DFT.", "clusters": "A value “on a cluster” is the slab's in HSE06-D3(BJ), plus the named method's less HSE06-D3(BJ)'s on C4H23GaO9Si2Ti, which is cut from each structure around the reacting atoms, with H on its 7 cut bonds. A gas is its own cluster. Those runs are PySCF's, all-electron and scalar-relativistic (X2C), with density fitting and no counterpoise correction. The functionals are in x2c-TZVPPall with added diffuse functions, and the VV10 and rVV10 terms are evaluated on densities that were converged without them. Whatever the cluster leaves out, such as most of a molecule's binding by dispersion, stays the hybrid's. As a test of the cut, the change from r²SCAN+rVV10 to HSE06-D3(BJ) in the barrier differs by 0.03 eV between cluster and slab, or 6% of that value. In six other cases, ωB97M-V's values on a cluster lay a mean 0.07 eV (6%) from its values on the whole slab in our DFT code, mostly binding more, and 0.19 eV (25%) for one adsorption.", "zero_point_terms": "They are harmonic, from the vibrations of 14 atoms at and around the reacting bonds, with all the others held. Each is for r²SCAN+rVV10's own states, and needn't suit a method whose value is between others. None is given for a value whose free molecule isn't wholly among those atoms. DFT's are from central differences of 0.03 Å, which soften the turning of an X–H, so that a free H₂'s or HF's reads up to about 200i cm⁻¹. "}, "known_errors": ["This sort of step missed our check against measurements. Against 4 measured apparent activation energies, of silanes with silica's OH and of water with Al–CH₃, with zero-point terms added, r²SCAN+rVV10 was off by 0.27 eV on average (31% of their mean size), and too low in 2. On the same structures the error was 0.26 eV (30%) in HSE06-D3(BJ), 0.28 eV (33%) in rev-vdW-DF2, 0.48 eV (56%) in RPBE. Of 5 differences over 0.3 eV between those cases, r²SCAN+rVV10 had the right sign in 3, and was off by 0.45 eV (55%) on average. One reference was measured in supercritical CO₂, and one is our slope through two measured rates. No barrier of a metal precursor, or on a nitride, was checked. As a rough test of energies, one molecule's ligand exchanges in r²SCAN+rVV10 released this share of a whole cycle's measured heat, which includes the film's condensation: 72% for Al₂O₃. These checks, and any counts of repeated searches, are from calculations in our DFT code, another code. On our DFT code's structures for 81 cases, VASP's barriers and energies differed from that code's by a mean 0.016 eV in r²SCAN+rVV10 (1.4% of their mean size), by 0.009 eV or less in HSE06-D3(BJ) and RPBE (under 1%), and by 0.031 eV in rev-vdW-DF2 (3%). In the 38 quickest of 64 cases that were repeated whole, r²SCAN+rVV10's values differed by a median 0.013 eV (1%). But three of those searches ended with another path or site, and had values up to fourfold, or 1.5 eV, apart.", "In 97 random steps of this kind, searched with one potential, a second search with twice the tries found a path more than 0.1 eV lower, or one with no barrier, in 16, where barriers averaged 0.9 eV. Three slower ones hadn't ended, and neither search can find a mechanism that wasn't among its routes.", "In our DFT code, a finer k-mesh moved barriers and reaction energies by under 0.01 eV on average (under 1%), and by 0.17 eV at most.", "Energies are electronic ones, extrapolated to no smearing, with no zero-point, thermal or entropy terms and no spin–orbit coupling. They hold for this slab and coverage, and the slab's size wasn't varied for this case."], "doubts": ["Some of these results are doubtful; see the notes after them."], "reacting_bonds": {"site_and_mechanism": "at an OH bonded to one Ga, with the proton of a neighbour, an OH bonded to one Ga", "bonds_to_form": ["H116–O124", "Ti117–O111"], "bonds_to_break": ["O114–H116"], "pairs_that_the_search_drew_together": ["H113–O114"], "bonds_free_to_break_or_stay": ["Ti117–O124", "O111–H113"]}, "outcome": "One saddle was found on the path. The path's largest rise is from the adsorbed complex to the products apart.", "values": [{"quantity": "barrier", "definition": "The energy of the saddle less that of the adsorbed complex. The path itself starts 0.07 eV above the latter, and no barrier between those two was calculated.", "eV": {"r²SCAN+rVV10": 0.44, "HSE06-D3(BJ)": 0.51, "rev-vdW-DF2": 0.42, "RPBE": 0.31, "ωB97M-V on a cluster": 0.47}}, {"quantity": "saddle's energy from the gas"}, {"quantity": "reverse barrier", "definition": "The energy of the saddle less that of the path's end.", "eV": {"r²SCAN+rVV10": 0.17, "HSE06-D3(BJ)": 0.21, "rev-vdW-DF2": 0.19, "RPBE": 0.24, "ωB97M-V on a cluster": 0.18}}, {"quantity": "largest rise", "definition": "Each method's own largest rise from one state to a later one, between the reactants and the products, among the states that it calculated. In r²SCAN+rVV10 it's from the adsorbed complex to the products apart.", "eV": {"r²SCAN+rVV10": 1.55, "HSE06-D3(BJ)": 1.38, "rev-vdW-DF2": 1.32, "RPBE": 0.42, "ωB97M-V on a cluster": 1.44}}, {"quantity": "adsorption energy"}, {"quantity": "reaction energy"}, {"quantity": "reaction energy to the lowest product found"}, {"quantity": "reaction energy before anything leaves"}, {"quantity": "desorption energy of what leaves", "definition": "The energy of the products apart less that of the path's end. It includes the surface's relaxation afterwards, and no barrier to it was searched for.", "eV": {"r²SCAN+rVV10": 1.28, "HSE06-D3(BJ)": 1.08, "rev-vdW-DF2": 1.09, "RPBE": 0.14, "ωB97M-V on a cluster": 1.14}}], "notes": ["In the search for the lowest product the protons around the graft could move. So its bridging O usually keeps an H, with a neighbouring group having lost one instead, and the graft can gain a further bond to the surface. The equation shows neither.", "No rate is given, since the barrier or the vibrations that were calculated don't support one.", "HSE06-D3(BJ)'s exact exchange is on VASP's coarser grid (PRECFOCK = Fast). "], "states": {"about": "All of these are r²SCAN+rVV10's, unless a key names another method. An atom's number is its place in the cell, and a bonded neighbour is any atom within about 1.3 times the sum of the covalent radii, which at a saddle can be a mere contact. Energies count from the surface before the step, with any arriving gas far away. An imaginary wavenumber is from DFT's curvature along a direction that the optimiser's model gave, so its size is roughly a lower limit. Stiff vibrations are the harmonic ones above 1300 cm⁻¹, of the atoms around the reacting bonds alone. A slab's gap and edges are those of the whole thin slab at its k-points, surface states and underside included, so they aren't the material's own. Where a molecule has no bound empty level, its LUMO is a state of its box. The dipole is the whole cell's, and is positive where its positive end is on top. Bader's charges are from VASP's smooth valence density, in basins that critic2 found, and in tests lay up to 0.23 e from those of our DFT code (about 6% of Si's, and 10% of H's). ", "in_order": [{"state": "the surface before the step", "is": "a minimum", "lengths_Å": {"O114–H116": 0.97, "H113–O114": 3.76, "O111–H113": 0.96}, "stiff_vibrations_per_cm": [3758, 3808], "bonded_neighbours_Å": {"O111": "H113 0.96, Ga110 1.80", "H113": "O111 0.96", "O114": "H116 0.97, H115 0.99, Ga110 2.02", "H116": "O114 0.97"}, "bader_charges_e": {"O111": -1.27, "H113": 0.64, "O114": -1.3, "H116": 0.7}, "gap_eV": {"r²SCAN+rVV10": 6.08, "HSE06-D3(BJ)": 7.12}, "band_edges_from_the_vacuum_eV": {"r²SCAN+rVV10": {"highest_filled": -7.74, "lowest_empty": -1.66}, "HSE06-D3(BJ)": {"highest_filled": -8.66, "lowest_empty": -1.54}}, "dipole_e_Å": 0.19}, {"state": "the arriving gas", "is": "a molecule of TiC₄H₁₂O₄", "lengths_Å": {"Ti117–O124": 1.8}, "stiff_vibrations_per_cm": [1463, 1479, 1481, 2975, 3043, 3049], "bonded_neighbours_Å": {"Ti117": "O129 1.80, O134 1.80, O119 1.80, O124 1.80", "O124": "C123 1.40, Ti117 1.80"}, "bader_charges_e": {"Ti117": 2.24, "O124": -1.16}, "homo_lumo_gap_eV": {"r²SCAN+rVV10": 4.83, "HSE06-D3(BJ)": 6.11}}, {"state": "the adsorbed complex", "is": "a minimum off the path, the lowest that was found with the gas whole, which may lie at another site", "energy_eV": -1.64, "lengths_Å": {"Ti117–O124": 2.05, "O124–Ga110": 1.91, "Ti117–O114": 2.06}, "stiff_vibrations_per_cm": [1460, 1479, 1491, 2995, 3070, 3085, 3551, 3821], "bonded_neighbours_Å": {"Ga110": "O98 1.81, O111 1.81, O114 1.88, O124 1.91", "O114": "H116 0.97, Ga110 1.88, Ti117 2.06", "Ti117": "O119 1.77, O129 1.78, O134 1.90, O124 2.05, O114 2.06", "O124": "C123 1.42, Ga110 1.91, Ti117 2.05"}, "bader_charges_e": {"Ga110": 1.96, "O114": -1.28, "Ti117": 2.27, "O124": -1.22, "sum over the atoms from the gas": 0.07}, "gap_eV": {"r²SCAN+rVV10": 4.21, "HSE06-D3(BJ)": 5.53}, "dipole_e_Å": 0.44, "other_bonds_since_the_reactants": "O97–H115, O103–H107, Ga110–O124 and O114–Ti117 formed, and O97–H107, O103–Ga110 and O114–H115 parted"}, {"state": "the path's start", "is": "a minimum", "energy_eV": -1.58, "lengths_Å": {"H116–O124": 3.36, "Ti117–O111": 1.95, "O114–H116": 0.97, "H113–O114": 4.58, "Ti117–O124": 2.06, "O111–H113": 0.98}, "other_bonds_since_the_reactants": "Ga110–O124 formed"}, {"state": "the saddle", "is": "a saddle", "energy_eV": -1.21, "lengths_Å": {"H116–O124": 2.0, "Ti117–O111": 2.11, "O114–H116": 0.97, "H113–O114": 3.78, "Ti117–O124": 1.92, "O111–H113": 0.96}, "angles_deg": {"O114–H116–O124": 119, "Ti117–O124–H116": 141, "O124–Ti117–O111": 76, "H113–O111–Ti117": 110}, "stiff_vibrations_per_cm": [1462, 1470, 1495, 2966, 3032, 3063, 3675, 3793], "bonded_neighbours_Å": {"O111": "H113 0.96, Ga110 1.85, Ti117 2.11", "H113": "O111 0.96", "O114": "H116 0.97, H115 1.00, Ga110 1.92", "H116": "O114 0.97", "Ti117": "O119 1.79, O129 1.80, O124 1.92, O134 1.92, O111 2.11", "O124": "C123 1.42, Ti117 1.92"}, "bader_charges_e": {"O111": -1.31, "H113": 0.69, "O114": -1.34, "H116": 0.72, "Ti117": 2.27, "O124": -1.19}, "gap_eV": {"r²SCAN+rVV10": 4.36, "HSE06-D3(BJ)": 5.68}, "dipole_e_Å": 0.25}, {"state": "the path's end", "is": "a minimum", "energy_eV": -1.38, "lengths_Å": {"H116–O124": 1.03, "Ti117–O111": 2.06, "O114–H116": 1.47, "H113–O114": 3.61, "Ti117–O124": 2.08, "O111–H113": 0.97}, "bonded_neighbours_Å": {"O111": "H113 0.97, Ga110 1.89, Ti117 2.06", "H113": "O111 0.97", "O114": "H115 0.97, Ga110 1.82", "H116": "O124 1.03", "Ti117": "O129 1.78, O119 1.78, O134 1.89, O111 2.06, O124 2.08", "O124": "H116 1.03, C123 1.44, Ti117 2.08"}, "bader_charges_e": {"O111": -1.32, "H113": 0.69, "O114": -1.33, "H116": 0.69, "Ti117": 2.28, "O124": -1.24}, "gap_eV": {"r²SCAN+rVV10": 4.17, "HSE06-D3(BJ)": 5.48}, "dipole_e_Å": 0.42}, {"state": "the surface after the step", "is": "a minimum", "lengths_Å": {"Ti117–O111": 1.95, "H113–O114": 3.58, "O111–H113": 0.96}, "stiff_vibrations_per_cm": [3804], "bonded_neighbours_Å": {"O111": "H113 0.96, Ga110 1.95, Ti117 1.95", "H113": "O111 0.96", "O114": "H115 0.97, Ga110 1.79", "Ti117": "O129 1.75, O134 1.77, O119 1.79, O111 1.95"}, "bader_charges_e": {"O111": -1.33, "H113": 0.7, "O114": -1.26, "Ti117": 2.24}, "gap_eV": {"r²SCAN+rVV10": 4.13, "HSE06-D3(BJ)": 5.51}, "band_edges_from_the_vacuum_eV": {"r²SCAN+rVV10": {"highest_filled": -6.37, "lowest_empty": -2.24}, "HSE06-D3(BJ)": {"highest_filled": -7.29, "lowest_empty": -1.78}}, "dipole_e_Å": 0.73}, {"state": "the leaving gas", "is": "a molecule of CH₄O", "lengths_Å": {"H116–O124": 0.96}, "stiff_vibrations_per_cm": [1368, 1466, 1487, 1501, 2984, 3039, 3113, 3804], "bonded_neighbours_Å": {"H116": "O124 0.96", "O124": "H116 0.96, C123 1.42"}, "bader_charges_e": {"H116": 0.62, "O124": -1.18}, "homo_lumo_gap_eV": {"r²SCAN+rVV10": 6.38, "HSE06-D3(BJ)": 7.06}}]}, "structures": {"about": "Positions in Å of the reacting groups and the atoms that hold them, with the vacuum along +z. The slab is periodic in its plane, so two bonded atoms may be printed a cell apart. The minima and saddles are r²SCAN+rVV10's.", "the path's start": "Ga110 3.08 11.40 14.96; O111 2.77 13.29 15.36; H113 2.32 13.81 14.67; O114 3.24 9.34 15.09; H115 4.05 8.95 14.67; H116 2.49 9.01 14.58; Ti117 1.89 13.30 17.10; C118 3.96 13.86 19.10; O119 2.64 13.61 18.70; H120 4.20 14.93 18.98; H121 4.08 13.60 20.15; H122 4.67 13.28 18.50; C123 2.63 10.40 17.77; O124 2.81 11.47 16.84; H125 1.71 9.85 17.57; H126 2.58 10.82 18.78; H127 3.48 9.71 17.71; C128 -0.78 12.36 16.44; O129 0.24 12.65 17.38; H130 -1.46 13.21 16.35; H131 -1.35 11.49 16.78; H132 -0.36 12.13 15.45; C133 0.54 15.86 17.41; O134 1.37 15.08 16.57; H135 0.49 16.88 17.01; H136 0.94 15.90 18.43; H137 -0.48 15.45 17.46", "the saddle": "Ga110 3.10 11.13 14.90; O111 2.82 12.02 16.49; H113 3.04 12.96 16.46; O114 3.67 9.37 15.46; H115 4.19 8.77 14.86; H116 2.91 8.96 15.91; Ti117 0.81 11.76 17.07; C118 2.12 11.40 19.70; O119 1.09 11.81 18.84; H120 2.11 12.03 20.60; H121 1.97 10.36 20.00; H122 3.10 11.49 19.22; C123 0.37 9.12 15.80; O124 1.30 10.06 16.32; H125 -0.07 9.47 14.86; H126 -0.44 8.94 16.51; H127 0.87 8.16 15.60; C128 -1.89 11.58 15.83; O129 -0.97 11.52 16.90; H130 -2.70 12.27 16.07; H131 -2.32 10.58 15.66; H132 -1.41 11.92 14.91; C133 -0.18 14.43 16.97; O134 0.78 13.56 16.39; H135 0.13 15.47 16.80; H136 -0.25 14.26 18.05; H137 -1.17 14.28 16.53", "the path's end": "Ga110 3.19 10.94 14.83; O111 2.62 11.78 16.43; H113 2.83 12.72 16.47; O114 3.24 9.26 15.53; H115 3.75 8.62 15.01; H116 1.89 9.33 16.12; Ti117 0.63 11.65 16.90; C118 1.73 11.95 19.63; O119 0.72 11.70 18.68; H120 1.64 12.97 20.01; H121 1.61 11.26 20.47; H122 2.73 11.82 19.19; C123 -0.02 8.81 15.80; O124 0.96 9.65 16.43; H125 -0.28 9.19 14.81; H126 -0.91 8.79 16.43; H127 0.39 7.80 15.71; C128 -2.28 11.47 15.82; O129 -1.11 11.44 16.60; H130 -3.10 11.91 16.40; H131 -2.57 10.45 15.53; H132 -2.13 12.06 14.91; C133 -0.26 14.36 16.93; O134 0.72 13.47 16.41; H135 0.04 15.39 16.71; H136 -0.36 14.24 18.02; H137 -1.24 14.17 16.48"}, "notes_on_the_results": {"doubts": ["The search met a form of the surface 0.37 eV below the one that it began from, and energies count from the lower. A state that doesn't share that form may be too high by about as much.", "By the adsorbed complex, O97–H107 and O114–H115 parted too. The equation doesn't show that, and the energies include it.", "This path's product lies 0.7 eV above the lowest that was found in r²SCAN+rVV10, so the rise to it is this path's alone, and the step's may be far lower."]}, "run_times": ["search for the lowest product with the learned potential PET-MAD and D3(BJ), 4 runs (121 to 137 atoms): 587 to 822 s each on 16 vCPUs (AMD EPYC, Intel Xeon).", "first guesses at the step's saddles with the learned potential PET-MAD and D3(BJ), 4 runs (121 to 137 atoms): 324 to 678 s each on 16 vCPUs (AMD EPYC, Intel Xeon).", "relaxations with a learned potential, and not DFT, 5 runs (116 to 137 atoms): 28 to 57 s each on one shared H100.", "checks of the proposed structures with the learned potential PET-MAD and D3(BJ), 5 runs (121 to 137 atoms): 53 to 570 s each on 8 vCPUs (AMD EPYC, Intel Xeon).", "search for the step's paths with the learned potential PET-MAD and D3(BJ) (137 atoms): 7,878 s on 16 vCPUs (AMD EPYC).", "searches for saddles and their ends with a learned potential, and not DFT, 3 runs (137 atoms): 35 to 392 s each on one shared H100.", "relaxations with the learned potential PET-MAD and D3(BJ), 2 runs (131 atoms): 168 to 236 s each on 16 vCPUs (AMD EPYC, Intel Xeon).", "single points of a molecule or a capped cluster in HSE06-D3(BJ), ωB97M-V, r²SCAN+rVV10, in a triple-zeta basis, in PySCF, 3 runs (6 to 21 atoms): 18 to 154 s each on 8 vCPUs (AMD EPYC).", "single points of a molecule or a capped cluster in HSE06-D3(BJ), ωB97M-V, r²SCAN+rVV10, in a triple-zeta basis, in PySCF, 3 runs (40 atoms): 374 to 508 s each on 32 vCPUs (AMD EPYC).", "single points of a molecule or a capped cluster in HSE06-D3(BJ), ωB97M-V, r²SCAN+rVV10, in a triple-zeta basis, in PySCF (34 atoms): 418 s on 16 vCPUs (Intel Xeon)."]}